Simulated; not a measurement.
{"formula": "Ag6AuSb", "space_group": "P4/mmm", "property": "orbital make-up of the electronic states", "method": {"name": "r²SCAN, with Löwdin's projections of the states", "program": "our DFT code", "known_error": "In our tests on 61 crystals, our DFT code and VASP agreed within 0.05 eV on a centre and 1 point on a share nine times in ten, but another choice of orbitals often changes a share by 10 to 60% of itself, and typically moves a centre by 0.1 eV, or by 0.3 for an early metal's d and 0.7 for a metal's p."}, "notes": ["Our DFT code projects the states on free atoms' orbitals, made orthogonal by Löwdin's method, and our own script averages over energy, so counts and shares are approximate.", "A shell's centre is the mean energy of the middle 80% of its filled states, over all its element's atoms, and its marks are the means around their 10% and 90% points. Its count includes its share of the bonds, so a formally empty shell has one too.", "Energies are from the Fermi level, and states are counted down to −12 eV, or −17 for Sb 5s and Sb 5p. A shell may have gaps between its marks, so its centre is a mean and needn't be a level. Weight in a distant band can pull a mark far out, and the centre too.", "Densities of states are of both spins, and are converged to about 5%, except beside narrow peaks and in dips. Those at the Fermi level are averaged over about 0.1 eV, so beside a steep edge they take in its tail.", "These states are calculated without spin–orbit coupling, which would split Au 5d and Sb 5p."], "caution": "Some of these results are doubtful; see the notes after them.", "values": {"filled_shells": {"Ag 4d": {"electrons_per_atom": 9.9, "centre_eV": -4.9, "lower_mark_eV": -6.2, "upper_mark_eV": -3.5}, "Au 5d": {"electrons_per_atom": 9.8, "centre_eV": -4.32, "lower_mark_eV": -6.2, "upper_mark_eV": -3.1}, "Sb 5s": {"electrons_per_atom": 1.8, "centre_eV": -9.56, "lower_mark_eV": -11.0, "upper_mark_eV": -2.5}, "Sb 5p": {"electrons_per_atom": 3.8, "centre_eV": -3.68, "lower_mark_eV": -6.6, "upper_mark_eV": -0.7}}, "states_at_the_fermi_level_per_eV_per_atom": 0.29, "mean_states_per_eV_per_atom_in_ranges_from_the_fermi_level": {"−1.5 to 0 eV": 0.27, "−0.3 to 0 eV": 0.26, "0 to 0.3 eV": 0.34, "0 to 1.5 eV": 0.27}, "shares_at_the_fermi_level_percent": {"Sb 5p": 26, "Ag 4d": 13, "Sb 5s": 3, "Au 5d": 3, "the rest": 56}, "states_at_the_fermi_level_per_eV_per_atom_of_its_element": {"Ag 4d": 0.049, "Au 5d": 0.062, "Sb 5s": 0.068, "Sb 5p": 0.61}}, "structure": {"cell": {"a": 5.863, "c": 4.263}, "sites": [["Ag", "2e", 0, 0.5, 0.5], ["Ag", "4j", 0.2433, 0.2433, 0], ["Au", "1b", 0, 0, 0.5], ["Sb", "1d", 0.5, 0.5, 0.5]], "relaxed_in": "r²SCAN", "starting_structure": "a calculated one from the Alexandria database"}, "ground_state": {"method": "r²SCAN", "program": "our DFT code", "energy_above_hull_meV_per_atom": 45, "magnetic_order": "none"}, "notes_on_the_results": {"notes": ["Within 1.5 eV of the Fermi level the density of states, per eV and atom and averaged over about 0.1 eV, is highest (0.35) at +0.15 eV. Within 1.5 eV of the Fermi level it is lowest (0.21) at −0.95 eV.", "The rest of the states lies in shells that aren't named, such as most elements' outer s, or in no orbital, as between the atoms. At the Fermi level it is so large that the named shells are a poor description. Most metals' empty p shells aren't projected on, so their neighbours' counts and shares take in part of that weight."]}, "run_times": {"this_property": ["Our DFT code, r²SCAN single point with density of states (8 atoms, 288 k-points, 1,936-point k-mesh for the density of states): 49 s on 4 vCPUs (AMD EPYC)."]}}